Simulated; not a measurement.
{"formula": "Au5Al", "space_group": "Cmmm", "property": "Bader charges", "method": {"name": "r²SCAN, with Bader's analysis of the density", "program": "our DFT code", "known_error": "In our tests on over 100 crystals, our DFT code's and VASP's mean charges of an element differed by 0.01 e in the median, and by about 0.3 e at most, in perchlorates, where our DFT code's match a calculation with all the electrons."}, "notes": ["Sites are numbered by element in the order of the structure's list, and are given only where an element's atoms differ by 0.05 e or more.", "A Bader charge is not an oxidation state: in a salt it's usually smaller, and in an alloy it also counts how the atoms share the space.", "Our own script averages the atoms' charges, and gives any maximum of the density on a bond between two like atoms of a non-metal or metalloid to those atoms.", "Electrons between the atoms, as in an electride, count as an atom's unless the density has a maximum there.", "The values leave out spin–orbit coupling."], "structure": {"cell": {"a": 3.983, "b": 12.384, "c": 4.139}, "sites": [["Au", "2a", 0, 0, 0], ["Au", "4i", 0, 0.3346, 0], ["Au", "4j", 0, 0.1569, 0.5], ["Al", "2c", 0.5, 0, 0.5]], "relaxed_in": "r²SCAN", "starting_structure": "a calculated one from the Alexandria database"}, "values": {"mean_charges_e": {"Au": -0.35, "Al": 1.76}, "charges_of_unlike_sites_e": {"Au1": -0.48, "Au2": -0.25, "Au3": -0.39}, "mean_basin_volumes_Å3": {"Au": 18.9, "Al": 7.8}}, "ground_state": {"method": "r²SCAN", "program": "our DFT code", "energy_above_hull_meV_per_atom": 43, "magnetic_order": "none"}, "notes_on_the_results": {"notes": ["The remaining notes are on the crystal's structure and ground state.", "Another structure of this formula, one from Alexandria in space group C2/m, lies 8 meV per atom below the crystal."]}, "run_times": {"this_property": ["Our DFT code, r²SCAN single point with Bader charges (6 atoms, 864 k-points): 12 s on 4 vCPUs (AMD EPYC)."]}}